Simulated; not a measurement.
{"formula": "HgNiO", "space_group": "Cmmm", "property": "magnetic ground state among collinear orders", "method": {"name": "r²SCAN", "program": "dft", "known_error": "On oxides and halides that come out as metals without a U in our tests, it told rightly whether a magnet has a net moment or is an antiferromagnet in 25 of 44, and gave moments to 32 of 38 that have no magnetic order. Its competing phases and elements may have used any of our builds. Put on one zero, their energies agreed within 0.13 meV per atom in nine of ten, but about one magnetic run in fifty ended in another state."}, "notes": ["The moments are spins alone, and a site's is that within a sphere whose radius is about 0.4 of its atom's shortest bond.", "The values with spin–orbit coupling rest on a further run, with no atom moved and the spins started along c. All the others leave it out.", "Moments that are too large can reverse the polarisation's sign, as they do in iron.", "In our tests r²SCAN made most magnetic metals' net moments too large, a few by over half. A weak moment can be several times too large, and even a large one may not be real.", "Without a U, r²SCAN can turn an insulating oxide or halide with moments into a metal."], "caution": "Some of these results are doubtful; see the notes after them.", "structure": {"cell": {"a": 3.796, "b": 4.076, "c": 5.905}, "sites": [["Hg", "2a", 0, 0, 0], ["Ni", "2d", 0, 0, 0.5], ["O", "2c", 0.5, 0, 0.5]], "relaxed_in": "r²SCAN", "starting_structure": "a calculated one from the Alexandria database"}, "values": {"magnetic_order": "ferromagnetic", "kind_of_order_is_decided_in_this_method": false, "net_moment_μB_per_formula_unit": 1.3, "magnetisation_T": 0.33, "site_moments_μB": {"Ni": 1.11, "O": 0.18}, "spin_polarisation_at_fermi_level_percent": -28, "with_spin_orbit": {"sizes_of_spin_moments_μB": {"Ni": 1.12, "O": 0.18}, "net_spin_moment_μB_per_formula_unit": 1.32}, "without_it_on_the_same_k_points": {"sizes_of_spin_moments_μB": {"Ni": 1.12, "O": 0.18}, "net_spin_moment_μB_per_formula_unit": 1.32}, "list_of_orders": [{"order": "parallel spins", "energy_meV_per_magnetic_atom": 0}, {"order": "spins opposed in none of the Ni–Ni pairs at 2.79 Å, none at 3.79 Å, none at 4.09 Å and all at 5.89 Å", "energy_meV_per_magnetic_atom": 1.1}, {"order": "spins opposed in all of the Ni–Ni pairs at 2.79 Å, none at 3.79 Å, none at 4.09 Å and none at 5.89 Å", "energy_meV_per_magnetic_atom": 6.2}, {"order": "spins opposed in all of the Ni–Ni pairs at 2.79 Å, none at 3.79 Å, none at 4.09 Å and half at 5.89 Å", "energy_meV_per_magnetic_atom": 9.5}, {"order": "spins opposed in half of the Ni–Ni pairs at 2.79 Å, all at 3.79 Å, all at 4.09 Å and all at 5.89 Å (1.4 μB on Ni)", "energy_meV_per_magnetic_atom": 54}]}, "ground_state": {"method": "r²SCAN", "program": "dft", "energy_above_hull_meV_per_atom": 307}, "notes_on_the_results": {"notes": ["By their coarse meshes of k-points, the list's energies can be several meV off.", "The polarisation is averaged over about 0.1 eV, and is negative since it favours the minority spin.", "The crystal's relaxation began in space group C2/m with 3 atoms in the primitive cell, and ended within 0.03 Å of the higher symmetry of space group Cmmm.", "The magnetic order is undecided, since the lowest states are too close to rank with confidence. One of them has opposed spins and no net moment, and the values are for another. The pairs that O bridges at over 140° are Ni–O–Ni at 3.80 Å (180°) and 4.08 Å (180°).", "This is the lowest state found from 15 collinear starts. The list's distances and energies, per Ni, are from rougher runs with fewer k-points, on the structure relaxed from parallel spins. With the two compared states relaxed and with the full k-points, the best other state lies 0.3 meV per Ni higher. The list leaves out further states, from +12.9 up."]}}